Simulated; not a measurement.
{"molecule": "ZrCp(NH2)", "what": "How amido(cyclopentadienyl)zirconium ionises, takes up an electron and breaks into ions, in the gas", "formula": "C5H7NZr", "ligands": {"Cp": "cyclopentadienyl", "NH2": "amido"}, "about": "Each species is calculated as one molecule in vacuum, in its lowest form found. Molecules are chosen to fill series, and some have never been made.", "series": ["The ions of MCp(NH2), in the gas", "The ions of Zr(NH2)X, in the gas", "The ions of ZrCpX, in the gas", "The ions of ZrCp₂₋ₙ(NH2)ₙ, in the gas", "The ions of ZrCp(NH2)ₙ, in the gas", "Ions by the loss of Cp from MCp(NH2), in the gas", "Ions by the loss of X from Zr(NH2)X, in the gas", "Ions by the loss of Cp from ZrCpX, in the gas", "Ions by the loss of Cp from ZrCp(NH2)ₙ, in the gas", "Ions by the loss of NH2 from MCp(NH2), in the gas", "Ions by the loss of NH2 from Zr(NH2)X, in the gas", "Ions by the loss of X from ZrCpX, in the gas", "Ions by the loss of NH2 from ZrCp(NH2)ₙ, in the gas"], "method": {"program": "PySCF 2.15.1, with density fitting. Our own code converges most of its orbitals, by direct minimisation, moves the atoms, and does some of its sums in a faster order.", "structures": "Relaxed in ωB97X-D3(BJ) and def2-TZVP (def2-SVP on C and H past 12 atoms), with core potentials beyond Kr, and with diffuse s and p functions for an anion. Differences of its forces gave the harmonic vibrations. Hirshfeld's charges and spins rest on spherical, spin-restricted Hartree–Fock atoms in their ground configurations, with fractional fillings.", "search": "A neutral's shapes, conformers and spins were searched with the learned potential OrbMol-v2, and then with DFT. Each ion was relaxed in its likely spins, first in def2-SVP, from the neutral's structure, from forms that the potential proposed and, with up to 8 atoms, from stretched and bent ones. It's the lowest form that any start reached, even if its bonds changed. Other isomers weren't searched for, and may lie lower.", "energies": "Differences of single points on those structures, with all electrons and scalar relativity (X2C), in x2c-TZVPPall with diffuse s, p and d functions (on H, x2c-TZVPall with a diffuse s). Each electronic state is the lowest found in ωB97X-D3(BJ), and the other methods start from it. Open shells are unrestricted, and so is a singlet where that was found to lower it. The main method is ωB97M-V, whose VV10 term is added after convergence, and B2GP-PLYP is a double hybrid. Each species has the spin that is lowest in ωB97M-V, unless all three other functionals put another lower. PBE0, and r²SCAN more so, tend to spread a hole or an extra electron too widely, which makes such ions too stable. An anion counts only if it holds its electron, in ωB97M-V and at its own structure, since the energy of one that doesn't depends on the basis.", "CCSD(T)": "On BHandHLYP's determinant of the same state, in x2c-QZVPPall with diffuse s to f functions (on H, x2c-TZVPPall with diffuse s and p). The empty orbitals are cut to the natural ones with fillings over about 10⁻⁴, and MP2 adds the rest. The valence is correlated, with the outer core of groups 1 to 12 and the filled d shell of groups 13 and 14. It isn't extrapolated to a complete basis.", "shared_terms": "Every method's value includes the same spin–orbit shift, from two-component X2C with Boettger's screening, in a split-valence basis, with 30% exact and 70% non-collinear Slater exchange, whose spin part is scaled where a transition metal's spin would otherwise change. In tests that scaling itself lowered a state by up to 0.14 eV (2% of an ionisation energy), and which states had it isn't recorded. The shift can also miss much of a degenerate level's lowering, which matters most in small radicals of heavy metals. Adiabatic values and thresholds are for 0 K, with the same unscaled zero-point energies. Vertical ones have none. An affinity is positive where the anion lies below the neutral.", "neutrals_whose_search_was_refined_in_PBE0-D3(BJ)_in_dft": ["Cp", "NH2"]}, "checks_against_measurements": ["On 24 measured vertical ionisation energies of transition metals' compounds (d⁰ and d¹⁰ halides and oxides, metallocenes and two carbonyls), ωB97M-V is off by a mean of 0.22 eV (2.3%), which passes the limit of 5% that was set beforehand, as do its trends. It had no case like this one, so this counts as unchecked.", "On 23 measured adiabatic ionisation energies of transition metals' compounds (small oxides, carbonyls, Cp compounds and three monofluorides), ωB97M-V is off by a mean of 0.22 eV (2.9%), which passes the limit of 5% that was set beforehand, as do its trends. It had no case like this one, so this counts as unchecked.", "On 36 measured adiabatic electron affinities of transition metals' compounds (mostly oxides and carbonyls, with only two halides), ωB97M-V is off by a mean of 0.20 eV (9.8%), which passes the limit of 12% that was set beforehand, as do its trends. It had no case like this one, so this counts as unchecked.", "On 14 measured vertical detachment energies (two thirds of them of metal halides' closed-shell anions), ωB97M-V is off by a mean of 0.13 eV (2.7%), but that is too few to judge. It gave no value for 1 more. Its mean signed error is -2.0%, and its largest is 0.22 eV. Its differences between related molecules are 17% off, and 5 of the 5 that are clearly not zero have the right sign. The other methods' mean errors are PBE0-D3(BJ) 11.1% on 14, r²SCAN-D4 15.0% on 14, B2GP-PLYP-D3(BJ) 5.4% on 14, CCSD(T) 1.2% on 14.", "On 16 measured thresholds of dissociative ionisation (of halomethanes, three hydrides and three carbonyls), ωB97M-V is off by a mean of 0.25 eV (2.1%), which passes the limit of 3% that was set beforehand, as do its trends. It had no case like this one, so this counts as unchecked.", "Vertical affinities and the other thresholds have no check of their own."], "check_of_the_search": "120 of these molecules, of up to 25 atoms, were drawn at random and calculated again from other starts, with twice the search. Of 63 main-group ones, 59 kept their ionisation energies and adiabatic affinity within 0.05 eV (about 0.5% of an ionisation energy), and in 1 a value changed by over 0.2 eV or only one search found the ion. Of 57 with a transition metal, 54 kept their ionisation energies and adiabatic affinity within 0.05 eV (about 0.5% of an ionisation energy), and in none a value changed by over 0.2 eV or only one search found the ion.", "check_in_a_second_code": "Psi4 1.11 repeated ωB97M-V's single points for 56 small molecules drawn at random, from its own first guess and with no search for the electronic state. Of 99 adiabatic ionisation energies and affinities, 88 agree within 0.02 eV (about 0.2% of an ionisation energy, or 1% of an affinity), and 9 differ by over 0.1 eV. In 8 of those Psi4's total energies are the higher, as they would be if it stopped in a higher state. The median difference is 0.3 meV. ", "doubts": ["Some of these results are doubtful; see the notes after them."], "ionisation": {"vertical_ionisation_energy": {"eV": {"ωB97M-V": 5.63, "PBE0-D3(BJ)": 5.76, "r²SCAN-D4": 5.87, "B2GP-PLYP-D3(BJ)": 5.74, "CCSD(T)": 5.83}, "agreement": "They agree on its sign, and span 0.24 eV (4% of ωB97M-V's).", "of_which_eV": {"spin–orbit": 0.0}}, "adiabatic_ionisation_energy": {"eV": {"ωB97M-V": 5.61, "PBE0-D3(BJ)": 5.71, "r²SCAN-D4": 5.82, "B2GP-PLYP-D3(BJ)": 5.72, "CCSD(T)": 5.8}, "agreement": "They agree on its sign, and span 0.21 eV (4% of ωB97M-V's).", "of_which_eV": {"zero-point": 0.03, "spin–orbit": 0.0}}, "the_ion's_relaxation_from_the_neutral's_structure_in_ωB97M-V_eV": -0.05, "the_orbital_that_is_emptied_in_ωB97M-V": {"percent_on": {"Zr 4d": 49, "Zr 5s": 45}, "rms_radius_Å": 1.9, "without_that_electron_it_is_a": "doublet"}}, "attachment": {"vertical_electron_affinity": {"eV": {"ωB97M-V": 0.11, "PBE0-D3(BJ)": 0.3, "r²SCAN-D4": 0.33, "B2GP-PLYP-D3(BJ)": 0.16, "CCSD(T)": 0.25}, "agreement": "They agree on its sign, and span 0.22 eV (200% of ωB97M-V's).", "of_which_eV": {"spin–orbit": 0.0}}, "adiabatic_electron_affinity": {"eV": {"ωB97M-V": 0.39, "PBE0-D3(BJ)": 0.28, "r²SCAN-D4": 0.35, "B2GP-PLYP-D3(BJ)": 0.22, "CCSD(T)": 0.5}, "agreement": "They agree on its sign, and span 0.28 eV (72% of ωB97M-V's).", "of_which_eV": {"zero-point": 0.05, "spin–orbit": 0.0}}, "anion's_vertical_detachment_energy": {"eV": {"ωB97M-V": 0.4, "PBE0-D3(BJ)": 0.3, "r²SCAN-D4": 0.35, "B2GP-PLYP-D3(BJ)": 0.21, "CCSD(T)": 0.49}, "agreement": "They agree on its sign, and span 0.28 eV (70% of ωB97M-V's).", "of_which_eV": {"spin–orbit": 0.0}}, "the_ion's_relaxation_from_the_neutral's_structure_in_ωB97M-V_eV": -0.22, "the_extra_electron's_orbital_in_the_relaxed_anion_in_ωB97M-V": {"percent_on": {"Zr 5s": 54, "Zr 4d": 32, "beyond the free atoms' filled and partly filled shells": 12}, "rms_radius_Å": 2.7, "without_that_electron_it_is_a": "triplet"}}, "breaking": {"a_threshold_is": "The least energy that an electron has to bring, for two parts at rest in their lowest forms. An ion can appear later than that, since no barrier or rate of breaking is calculated, and attachment happens only at the molecule's resonances, which aren't calculated either. A negative threshold means that the step gives out energy. To break a bond into neutrals or an ion pair, an electron usually has to excite the molecule first, which can take several eV more than the energy given. Only the breaks that are listed were calculated, and another, such as one within a ligand or the loss of H2 or HX, may need less.", "breaks": [{"parts": [{"species": "Zr(NH2)", "name": "amidozirconium", "spins": {"Zr(NH2)": "doublet", "Zr(NH2)⁺": "triplet", "Zr(NH2)⁻": "triplet"}, "in_ωB97M-V_eV": {"adiabatic ionisation energy": 6.07, "adiabatic electron affinity": 0.43}}, {"species": "Cp", "name": "cyclopentadienyl radical", "spins": {"Cp": "doublet", "Cp⁺": "triplet", "Cp⁻": "singlet"}, "in_ωB97M-V_eV": {"adiabatic ionisation energy": 8.32, "adiabatic electron affinity": 1.78}}], "thresholds": [{"bond dissociation energy at 0 K": "ZrCp(NH2) → Zr(NH2) + Cp", "eV": {"ωB97M-V": 4.45, "PBE0-D3(BJ)": 4.66, "r²SCAN-D4": 4.56, "B2GP-PLYP-D3(BJ)": 4.69, "CCSD(T)": 4.5}, "agreement": "They agree on its sign, and span 0.24 eV (5% of ωB97M-V's).", "of_which_eV": {"zero-point": -0.16, "spin–orbit": -0.04}}, {"dissociative ionisation": "e⁻ + ZrCp(NH2) → Zr(NH2)⁺ + Cp + 2 e⁻", "eV": {"ωB97M-V": 10.51, "PBE0-D3(BJ)": 10.54, "r²SCAN-D4": 10.44, "B2GP-PLYP-D3(BJ)": 10.7, "CCSD(T)": 10.73}, "agreement": "They agree on its sign, and span 0.29 eV (3% of ωB97M-V's).", "of_which_eV": {"zero-point": -0.15, "spin–orbit": 0.0}, "dissociation_energy_of_ZrCp(NH2)⁺_into_these_in_ωB97M-V_eV": 4.9}, {"dissociative ionisation": "e⁻ + ZrCp(NH2) → Zr(NH2) + Cp⁺ + 2 e⁻", "eV": {"ωB97M-V": 12.76, "PBE0-D3(BJ)": 12.9, "r²SCAN-D4": 12.76, "B2GP-PLYP-D3(BJ)": 12.88, "CCSD(T)": 12.89}, "agreement": "They agree on its sign, and span 0.14 eV (1% of ωB97M-V's).", "of_which_eV": {"zero-point": -0.08, "spin–orbit": -0.04}, "dissociation_energy_of_ZrCp(NH2)⁺_into_these_in_ωB97M-V_eV": 7.15}, {"dissociative attachment": "e⁻ + ZrCp(NH2) → Zr(NH2)⁻ + Cp", "eV": {"ωB97M-V": 4.02, "PBE0-D3(BJ)": 4.08, "r²SCAN-D4": 3.98, "B2GP-PLYP-D3(BJ)": 4.3, "CCSD(T)": 4.05}, "agreement": "They agree on its sign, and span 0.32 eV (8% of ωB97M-V's).", "of_which_eV": {"zero-point": -0.19, "spin–orbit": 0.0}, "dissociation_energy_of_ZrCp(NH2)⁻_into_these_in_ωB97M-V_eV": 4.41}, {"dissociative attachment": "e⁻ + ZrCp(NH2) → Zr(NH2) + Cp⁻", "eV": {"ωB97M-V": 2.66, "PBE0-D3(BJ)": 2.93, "r²SCAN-D4": 2.87, "B2GP-PLYP-D3(BJ)": 2.86, "CCSD(T)": 2.69}, "agreement": "They agree on its sign, and span 0.27 eV (10% of ωB97M-V's).", "of_which_eV": {"zero-point": -0.16, "spin–orbit": -0.04}, "dissociation_energy_of_ZrCp(NH2)⁻_into_these_in_ωB97M-V_eV": 3.05}, {"ion pair": "e⁻ + ZrCp(NH2) → Zr(NH2)⁺ + Cp⁻ + e⁻", "eV": {"ωB97M-V": 8.73, "PBE0-D3(BJ)": 8.81, "r²SCAN-D4": 8.75, "B2GP-PLYP-D3(BJ)": 8.86, "CCSD(T)": 8.92}, "agreement": "They agree on its sign, and span 0.19 eV (2% of ωB97M-V's).", "of_which_eV": {"zero-point": -0.15, "spin–orbit": 0.0}}]}, {"parts": [{"species": "ZrCp", "name": "(cyclopentadienyl)zirconium", "spins": {"ZrCp": "quartet", "ZrCp⁺": "triplet", "ZrCp⁻": "triplet"}, "in_ωB97M-V_eV": {"adiabatic ionisation energy": 5.34, "adiabatic electron affinity": 0.64}}, {"species": "NH2", "name": "amino radical", "spins": {"NH2": "doublet", "NH2⁺": "triplet", "NH2⁻": "singlet"}, "in_ωB97M-V_eV": {"adiabatic ionisation energy": 11.11, "adiabatic electron affinity": 0.67}}], "thresholds": [{"bond dissociation energy at 0 K": "ZrCp(NH2) → ZrCp + NH2", "eV": {"ωB97M-V": 4.43, "PBE0-D3(BJ)": 4.22, "r²SCAN-D4": 4.21, "B2GP-PLYP-D3(BJ)": 4.53, "CCSD(T)": 4.5}, "agreement": "They agree on its sign, and span 0.32 eV (7% of ωB97M-V's).", "of_which_eV": {"zero-point": -0.14, "spin–orbit": 0.0}}, {"dissociative ionisation": "e⁻ + ZrCp(NH2) → ZrCp⁺ + NH2 + 2 e⁻", "eV": {"ωB97M-V": 9.77, "PBE0-D3(BJ)": 9.7, "r²SCAN-D4": 9.71, "B2GP-PLYP-D3(BJ)": 9.85, "CCSD(T)": 9.94}, "agreement": "They agree on its sign, and span 0.24 eV (2% of ωB97M-V's).", "of_which_eV": {"zero-point": -0.12, "spin–orbit": 0.0}, "dissociation_energy_of_ZrCp(NH2)⁺_into_these_in_ωB97M-V_eV": 4.16}, {"dissociative ionisation": "e⁻ + ZrCp(NH2) → ZrCp + NH2⁺ + 2 e⁻", "eV": {"ωB97M-V": 15.53, "PBE0-D3(BJ)": 15.32, "r²SCAN-D4": 15.3, "B2GP-PLYP-D3(BJ)": 15.61, "CCSD(T)": 15.63}, "agreement": "They agree on its sign, and span 0.33 eV (2% of ωB97M-V's).", "of_which_eV": {"zero-point": -0.2, "spin–orbit": 0.0}, "dissociation_energy_of_ZrCp(NH2)⁺_into_these_in_ωB97M-V_eV": 9.92}, {"dissociative attachment": "e⁻ + ZrCp(NH2) → ZrCp⁻ + NH2", "eV": {"ωB97M-V": 3.78, "PBE0-D3(BJ)": 3.61, "r²SCAN-D4": 3.57, "B2GP-PLYP-D3(BJ)": 3.85, "CCSD(T)": 3.62}, "agreement": "They agree on its sign, and span 0.28 eV (7% of ωB97M-V's).", "of_which_eV": {"zero-point": -0.15, "spin–orbit": 0.0}, "dissociation_energy_of_ZrCp(NH2)⁻_into_these_in_ωB97M-V_eV": 4.17}, {"dissociative attachment": "e⁻ + ZrCp(NH2) → ZrCp + NH2⁻", "eV": {"ωB97M-V": 3.76, "PBE0-D3(BJ)": 3.68, "r²SCAN-D4": 3.68, "B2GP-PLYP-D3(BJ)": 3.88, "CCSD(T)": 3.78}, "agreement": "They agree on its sign, and span 0.20 eV (5% of ωB97M-V's).", "of_which_eV": {"zero-point": -0.15, "spin–orbit": 0.0}, "dissociation_energy_of_ZrCp(NH2)⁻_into_these_in_ωB97M-V_eV": 4.15}, {"ion pair": "e⁻ + ZrCp(NH2) → ZrCp⁺ + NH2⁻ + e⁻", "eV": {"ωB97M-V": 9.1, "PBE0-D3(BJ)": 9.16, "r²SCAN-D4": 9.18, "B2GP-PLYP-D3(BJ)": 9.21, "CCSD(T)": 9.22}, "agreement": "They agree on its sign, and span 0.12 eV (1% of ωB97M-V's).", "of_which_eV": {"zero-point": -0.13, "spin–orbit": 0.0}}]}], "notes": ["In ωB97M-V the lowest dissociative ionisation here is e⁻ + ZrCp(NH2) → ZrCp⁺ + NH2 + 2 e⁻, at 9.77 eV. It's the lowest in the other methods too.", "In ωB97M-V the lowest dissociative attachment here is e⁻ + ZrCp(NH2) → Zr(NH2) + Cp⁻, at 2.66 eV. It's the lowest in the other methods too."]}, "structures": [{"species": "ZrCp(NH2)", "spin": "triplet", "⟨S²⟩_in_ωB97M-V": 2.0, "spins_relaxed": ["singlet", "triplet"], "electronic_energies_of_other_low_spins_over_this_one_eV": {"singlet": {"ωB97M-V": 0.11, "PBE0-D3(BJ)": 0.17, "r²SCAN-D4": 0.17, "B2GP-PLYP-D3(BJ)": 0.14, "note": "This is a mixture of spins (⟨S²⟩ is 0.99 in ωB97M-V), so the pure singlet's gap may differ much. It's probably about twice as large."}}, "starts_relaxed": {"by the learned potential": 66, "by DFT": 3}, "in_ωB97X-D3(BJ)": {"parts": [{"part": "Zr", "count": 1, "Hirshfeld_charge_e": 0.36, "Hirshfeld_spin": 1.72}, {"part": "Cp", "count": 1, "distances_Å": {"Zr–C": [2.428, 2.441, 2.502, 2.523, 2.566]}, "Hirshfeld_charge_e": -0.12, "Hirshfeld_spin": 0.24}, {"part": "NH2", "count": 1, "distances_Å": {"Zr–N": 2.071}, "Hirshfeld_charge_e": -0.24, "Hirshfeld_spin": 0.04}], "angles_degrees": {"Cp–Zr–N": [164]}, "zero_point_energy_eV": 2.929, "atoms_Å": "Zr 0.000 0.000 0.000; C -2.221 -0.075 -1.010; C -1.446 0.870 -1.746; C -1.213 1.994 -0.900; C -1.850 1.746 0.339; C -2.462 0.473 0.283; H -2.608 -1.023 -1.385; H -1.140 0.779 -2.789; H -0.674 2.902 -1.174; H -1.845 2.412 1.203; H -3.038 0.004 1.081; N 1.666 -1.228 0.068; H 1.737 -2.104 0.574; H 2.565 -1.069 -0.372"}}, {"species": "ZrCp(NH2)⁺", "spin": "doublet", "⟨S²⟩_in_ωB97M-V": 0.75, "spins_relaxed": ["doublet", "quartet"], "starts_relaxed": {"by the learned potential": 44, "by DFT": 5}, "in_ωB97X-D3(BJ)": {"parts": [{"part": "Zr", "count": 1, "Hirshfeld_charge_e": 0.91, "Hirshfeld_spin": 0.87}, {"part": "Cp", "count": 1, "distances_Å": {"Zr–C": [2.367, 2.367, 2.458, 2.459, 2.533]}, "Hirshfeld_charge_e": 0.19, "Hirshfeld_spin": 0.12}, {"part": "NH2", "count": 1, "distances_Å": {"Zr–N": 2.019}, "Hirshfeld_charge_e": -0.11, "Hirshfeld_spin": 0.01}], "angles_degrees": {"Cp–Zr–N": [154]}, "zero_point_energy_eV": 2.96, "atoms_Å": "Zr 0.000 0.000 0.000; C -2.098 -0.233 -1.072; C -1.345 0.736 -1.803; C -1.215 1.900 -0.977; C -1.902 1.657 0.239; C -2.427 0.342 0.199; H -2.418 -1.210 -1.439; H -0.988 0.631 -2.829; H -0.719 2.831 -1.257; H -1.990 2.356 1.073; H -3.024 -0.133 0.981; N 1.555 -1.283 -0.106; H 1.603 -2.219 0.290; H 2.459 -1.112 -0.539"}}, {"species": "ZrCp(NH2)⁻", "spin": "doublet", "⟨S²⟩_in_ωB97M-V": 0.78, "spins_relaxed": ["doublet", "quartet"], "electronic_energies_of_other_low_spins_over_this_one_eV": {"quartet": {"ωB97M-V": 0.19, "PBE0-D3(BJ)": -0.07, "r²SCAN-D4": -0.05, "B2GP-PLYP-D3(BJ)": 0.01}}, "starts_relaxed": {"by the learned potential": 44, "by DFT": 6}, "in_ωB97X-D3(BJ)": {"parts": [{"part": "Zr", "count": 1, "Hirshfeld_charge_e": -0.14, "Hirshfeld_spin": 0.86}, {"part": "Cp", "count": 1, "distances_Å": {"Zr–C": [2.475, 2.528, 2.538, 2.616, 2.623]}, "Hirshfeld_charge_e": -0.5, "Hirshfeld_spin": 0.16}, {"part": "NH2", "count": 1, "distances_Å": {"Zr–N": 2.072}, "Hirshfeld_charge_e": -0.36, "Hirshfeld_spin": -0.01}], "angles_degrees": {"Cp–Zr–N": [170]}, "zero_point_energy_eV": 2.88, "atoms_Å": "Zr 0.000 0.000 0.000; C -2.311 0.140 -1.014; C -1.469 1.087 -1.670; C -1.177 2.124 -0.735; C -1.834 1.812 0.481; C -2.528 0.596 0.312; H -2.729 -0.765 -1.456; H -1.156 1.055 -2.713; H -0.565 3.007 -0.924; H -1.774 2.387 1.406; H -3.094 0.073 1.084; N 1.776 -1.060 0.118; H 1.985 -1.310 1.087; H 2.518 -1.421 -0.461"}}], "notes_on_the_results": {"doubts": ["The methods disagree on the spin of ZrCp(NH2)⁻: the quartet is lower in PBE0-D3(BJ) and r²SCAN-D4, by up to 0.07 eV. The relaxed ZrCp(NH2)⁻ is taken as the doublet in every method.", "In the reference determinant of CCSD(T), ZrCp(NH2)⁻ is a mixture of spins (⟨S²⟩ is 0.99, against 0.75 for a pure doublet), which makes CCSD(T) and B2GP-PLYP-D3(BJ) less sure.", "The methods disagree on the spin of Zr(NH2): the quartet is lower in PBE0-D3(BJ) and r²SCAN-D4, by up to 0.06 eV. The relaxed Zr(NH2) is taken as the doublet in every method.", "In the reference determinant of B2GP-PLYP-D3(BJ), Zr(NH2) is a mixture of spins (⟨S²⟩ is 0.93, against 0.75 for a pure doublet), which makes B2GP-PLYP-D3(BJ) less sure.", "In the reference determinant of B2GP-PLYP-D3(BJ), Zr(NH2)⁻ is a mixture of spins (⟨S²⟩ is 2.16, against 2.00 for a pure triplet), which makes B2GP-PLYP-D3(BJ) less sure.", "The doublet of ZrCp lies too close to its quartet to be sure of its spin.", "In ωB97M-V, ZrCp⁻ is a mixture of spins (⟨S²⟩ is 2.20, against 2.00 for a pure triplet), and no energy is corrected for that."]}, "run_times": ["search over shapes, conformers and spins, with the learned potential OrbMol-v2, 3 runs (4 to 14 atoms): 12 to 115 s each on 4 vCPUs (AMD EPYC).", "ωB97X-D3(BJ) relaxations of a neutral species, with its vibrations, and its single points in four functionals and with spin–orbit coupling, and its ions at that structure, its Hartree–Fock orbitals and its dipole in small fields, in PySCF, 2 runs (11 to 14 atoms): 787 to 986 s each on 8 vCPUs (AMD EPYC).", "CCSD(T) in a quadruple-zeta basis, in PySCF, 12 runs (11 to 14 atoms): 1,392 to 7,256 s each on 16 vCPUs (AMD EPYC, Intel Xeon).", "search over the ions' shapes, conformers and spins, with the learned potential OrbMol-v2, 5 runs (3 to 14 atoms): 16 to 108 s each on 4 vCPUs (AMD EPYC).", "ωB97X-D3(BJ) relaxations of a cation, with its vibrations, and its single points in four functionals and with spin–orbit coupling, in PySCF, 2 runs (11 to 14 atoms): 644 to 1,090 s each on 8 vCPUs (AMD EPYC).", "ωB97X-D3(BJ) relaxations of an anion, with its vibrations, and its single points in four functionals and with spin–orbit coupling, in PySCF, 2 runs (11 to 14 atoms): 1,125 to 2,088 s each on 8 vCPUs (AMD EPYC).", "ωB97X-D3(BJ) relaxations of a neutral species, with its vibrations, and its single points in four functionals and with spin–orbit coupling, and its ions at that structure, its Hartree–Fock orbitals and its dipole in small fields, in PySCF, 3 runs (3 to 10 atoms): 36 to 519 s each on 4 vCPUs (AMD EPYC).", "CCSD(T) in a quadruple-zeta basis, in PySCF, 6 runs (3 to 4 atoms): 9 to 284 s each on 4 vCPUs (AMD EPYC).", "ωB97X-D3(BJ) relaxations of a cation, with its vibrations, and its single points in four functionals and with spin–orbit coupling, in PySCF, 3 runs (3 to 10 atoms): 22 to 537 s each on 4 vCPUs (AMD EPYC, Intel Xeon).", "ωB97X-D3(BJ) relaxations of an anion, with its vibrations, and its single points in four functionals and with spin–orbit coupling, in PySCF, 3 runs (3 to 10 atoms): 26 to 616 s each on 4 vCPUs (AMD EPYC).", "CCSD(T) in a quadruple-zeta basis, in PySCF, 3 runs (10 atoms): 145 to 487 s each on 8 vCPUs (AMD EPYC, Intel Xeon)."]}